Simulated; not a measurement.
{"property": "migration barrier of a dopant or an impurity", "host": "InGaZnO4", "host_structure": "ordered crystalline", "guest": "W", "defect": "interstitial W", "charge": 4, "unpaired_electrons": 0, "choice_of_charge": "A rough first look in r²SCAN tried the charges +6, +5, +4, +3 and +2. This one was taken as the lowest of those over part of the gap. It needn't be the stable one at a given Fermi level.", "definition": "The highest point of the lowest path that was found on which the guest can travel without end in at least one direction, counted from the defect's lowest form (a form is a relaxed local minimum), at a fixed charge and spin. As for diffusion in equilibrium, the path needn't pass through that form, though a guest that starts there has to get out of it first. The guest may take a host atom's site while that atom stays beside it (within 3.3 Å for the lowest form, unless the path has a lower one, and about 4.6 Å on the way, or 0.3 Å more in the larger cell). It leaves out the energy to form the defect, and any trapping at others.", "method": "Plane-wave PAW DFT in our DFT code, on the host's r²SCAN lattice, with the supercell fixed and all atoms free. Forms were relaxed from many starts and joined by climbing-image elastic bands, in r²SCAN at 420 eV, in 84 sites with one mean-value k-point. The search then went on from its low forms and hops in 252 sites with one mean-value k-point. In all it took 239 relaxations and 217 bands in r²SCAN. r²SCAN's barrier is from single points on the deciding structures, at 520 eV with 2×2×2 k-points. HSE06's adds to each of those the change from r²SCAN to HSE06 in the 84-site cell, where both relaxed the forms and the bands. HSE06 had no search of its own. The barrier has no spin polarisation. Single points at 420 eV, with the searches' k-points, then tested the lowest form and the highest saddle against r²SCAN's triplet and, if that lay under 2.5 eV above, against a start with opposite spins. Warnings about magnetism can come from those. A charged cell has a uniform background, and no correction, which would nearly cancel in a barrier. There is no zero-point, thermal, spin–orbit or added dispersion term.", "known_errors": "Against measured barriers of interstitials, r²SCAN missed 13 in covalent semiconductors, mostly silicon, by 0.11 eV on average (at worst 0.75 too low); 5 of H, Li and He in TiO₂, SnO₂ and In₂O₃ by 0.42 eV on average (at worst 1.15 too low); and 10 loosely measured ones, most in nitrides, by 0.43 eV on average (at worst 1.15 too low). HSE06 did about as well. None was of a halogen or in HfO₂, ZrO₂ or Al₂O₃, and a measured barrier can include trapping or be along a harder direction. The search can miss a lower form or path. A second one, with other random starts and twice the effort, moved 3 of 97 barriers by over 0.1 eV. VASP, on the same structures, came within 0.02 eV of 18 r²SCAN barriers of closed-shell defects in hosts with a gap, on average, and 0.11 at worst.", "doubts": ["Some of these results are doubtful; see the notes after them."], "migration_barrier_eV": {"r2SCAN": 0.97, "HSE06": 1.16}, "r2SCAN_barrier_is_for_travel": "along [0 1 0]", "directions": {"about": "These are r²SCAN's as relaxed, and those by extent count from form A. Directions and planes are in the conventional cell, and stand for their equivalents, which together may span more dimensions than one path does. All but the lowest had a lighter search, and so are upper bounds.", "r2SCAN_barriers_by_extent_of_travel_eV": {"along [0 1 0]": 0.97, "within the (0 0 1) plane": 1.56, "in all three dimensions": 2.63}}, "path": {"about": "Structures and energies here are r²SCAN's as relaxed, before the final single points, and energies count from form A. A letter stands for all of a form's copies by symmetry, and a hop may be taken either way. Up to five of the lowest forms are listed, with those on the path. Other atoms than those named may lie well off their sites.", "forms": {"A": {"r2SCAN_energy_eV": 0.0, "is": "W between the sites. Nearest to the guest are 4 O at 1.84 to 1.97 Å and 1 O at 2.21 Å."}, "B": {"r2SCAN_energy_eV": 0.14, "is": "W on a site of Ga, with a displaced Ga atom 3.1 Å from it. Nearest to the guest are 4 O at 1.82 to 1.85 Å and 1 O at 2.06 Å."}, "C": {"r2SCAN_energy_eV": 0.15, "is": "W on a site of Ga, with a displaced Ga atom 3.0 Å from it. Nearest to the guest are 5 O at 1.79 to 2.05 Å."}, "D": {"r2SCAN_energy_eV": 0.15, "is": "W on a site of Ga, with a displaced Ga atom 2.6 Å from it. Nearest to the guest are 4 O at 1.85 to 1.93 Å and 1 O at 2.14 Å."}, "E": {"r2SCAN_energy_eV": 0.22, "is": "W on a site of Ga, with a displaced Ga atom 2.6 Å from it. Nearest to the guest are 5 O at 1.84 to 2.05 Å."}, "F": {"r2SCAN_energy_eV": 0.44, "is": "W between the sites, with a displaced In atom 2.6 Å from it. Nearest to the guest are 4 O at 1.84 to 2.01 Å and 1 O at 2.22 Å."}}, "hops": [{"hop": 1, "between": ["A", "F"], "largest_moves": "W by 1.6 Å", "r2SCAN_energies_along_it_eV": [0.0, 0.27, 0.63, 0.64, 0.97, 0.7, 0.52, 0.44], "is_the_highest": true, "its_moments_or_occupations_change_on_the_way": true}, {"hop": 2, "between": ["A", "A"], "largest_moves": "W by 1.0 Å", "r2SCAN_energies_along_it_eV": [0.0, 0.3, 0.75, 0.33, 0.0]}], "a_sequence_of_hops_that_repeats": [1, 1, 2], "at_the_highest_saddle": "Nearest to the guest are 4 O at 1.82 to 1.93 Å."}, "r2SCAN_as_relaxed_by_sites_in_the_supercell_eV": {"84": 0.99, "252": 0.97, "84, for the larger cell's form and saddle": 0.85}, "structures": {"about": "The cells are the host's r²SCAN ones. The atoms are those within 4.5 Å of the guest, in Å from it, as r²SCAN relaxed them. The saddle needn't lie beside the lowest form.", "space_group": "P2/m (10)", "conventional_cell_ang": [[5.758, 0.0, 0.0], [0.0, 3.296, 0.0], [-2.003, 0.0, 8.598]], "supercell_ang": [[7.76, 9.887, -8.598], [7.76, -9.887, -8.598], [-9.513, 9.887, -8.598]], "lowest_form": ["W 0.00 0.00 0.00", "O 1.73 -0.61 -0.17", "O -1.46 1.14 -0.17", "O -0.98 -1.67 -0.06", "O 0.44 0.99 1.64", "O -0.34 -0.54 -2.11", "In 0.86 1.45 -2.05", "Zn 1.79 -0.64 2.04", "Ga -1.45 1.20 2.11", "In -2.43 -0.53 -1.72", "In 0.78 -2.34 -1.84", "O -2.24 -0.47 2.10", "Ga -1.25 -2.10 1.93", "O 0.62 -2.18 2.19", "O 1.65 2.80 -0.41", "Zn 1.61 2.81 1.58", "O -0.43 3.03 -2.41", "In -2.26 2.89 -1.32", "In 3.69 -0.49 -1.26", "O 2.89 1.14 -2.48", "O 1.60 -3.73 -0.40", "O -2.22 2.83 1.99", "O -4.07 -0.52 -0.36", "O 3.67 -0.50 1.98", "O -3.21 1.27 -2.47", "O 2.80 -2.09 -2.41", "O -1.18 1.18 3.99", "O 1.49 -0.44 4.05", "Zn -0.26 -0.50 -4.37", "Zn 1.60 -3.79 1.59", "O 0.80 1.18 -4.23"], "highest_saddle": ["W 0.00 0.00 0.00", "O 1.07 1.41 -0.40", "O -1.80 -0.12 -0.26", "O 1.07 -1.57 -0.18", "O -0.19 -0.67 1.80", "In 0.15 -0.42 -2.58", "Zn 1.16 1.57 1.92", "Ga -2.06 -0.34 2.06", "O -0.90 1.44 -2.52", "Zn 1.16 -2.19 1.82", "O -1.81 2.95 -0.32", "In 0.07 3.11 -1.57", "O 2.25 -0.30 -2.67", "O -0.98 -2.17 -2.58", "In -2.84 1.44 -1.56", "O -0.02 3.02 1.95", "O -2.78 1.33 1.90", "In 3.09 1.36 -1.53", "O 3.03 1.34 1.82", "In -2.84 -2.02 -1.52", "In 3.05 -1.92 -1.41", "Ga -1.87 2.99 1.63", "O -2.83 -1.97 1.83", "O 3.92 -0.27 -0.31", "In 0.04 -3.67 -1.45", "O -1.82 -3.53 -0.30", "O 3.06 -1.97 1.85", "O 0.00 -3.68 1.97", "O 0.87 1.27 3.88", "Ga 3.95 -0.31 1.64", "O -1.81 -0.32 3.94", "Ga -1.84 -3.59 1.66", "Ga 0.03 -0.35 4.36", "O 2.02 2.94 -2.56", "O -3.66 -0.31 -2.55", "O 0.92 -1.94 3.93"]}, "notes_on_the_results": {"doubts": ["In r²SCAN a form with the displaced host atom further from the guest, or the host further rearranged, lies up to 0.8 eV below the lowest compact form. It isn't the zero here, so the barrier may be too low by that much, or the defect may break up before it travels."]}, "warnings_in_any_run_including_those_set_aside": {"cutoff_below_recommended": "The cutoff of 420 eV is below the recommended 500 eV.", "changed_orbitals": "An atom's p, d or f electrons moved to other orbitals or atoms between two SCF runs.", "neb_electronic_states": "The barrier may be based on energies from two different electronic states.", "neb_end_point": "The first end point is at least 0.845 eV higher than another geometry on the same side of the energy maximum, so the barrier from this end point is underestimated.", "barrier_in_doubt": "The path is highest at an end point, so it has no barrier, to the accuracy of force_tolerance.", "lost_moment": "An atom or the cell lost its initial magnetic moment."}, "run_times": ["a first look at one charge, with several r²SCAN relaxations side by side, in our DFT code (85 atoms): 459 s on 16 vCPUs (AMD EPYC).", "a stretch of the search, which is many r²SCAN relaxations and elastic bands, in our DFT code, 11 runs (85 to 253 atoms): 3,220 to 7,271 s each on 16 vCPUs (AMD EPYC).", "r²SCAN single point, in our DFT code, 2 runs (85 atoms): 21 to 24 s each on 16 vCPUs (AMD EPYC).", "r²SCAN single point, at the higher cutoff and on the finer mesh, in our DFT code, 3 runs (253 atoms): 294 to 317 s each on 16 vCPUs (AMD EPYC).", "relaxations in r²SCAN and then in HSE06, in our DFT code, 2 runs (85 atoms): 93 to 102 s each on 16 vCPUs (AMD EPYC).", "elastic bands in r²SCAN and then in HSE06, with their ends' relaxations, in our DFT code (85 atoms): 827 s on 16 vCPUs (AMD EPYC).", "HSE06 single point, in our DFT code (85 atoms): 68 s on 16 vCPUs (AMD EPYC).", "r²SCAN single points that test a closed shell against spin-polarised states, in our DFT code (253 atoms): 659 s on 16 vCPUs (AMD EPYC).", "r²SCAN and HSE06 single points that test a closed shell against spin-polarised states, in our DFT code, 2 runs (85 atoms): 408 to 549 s each on 16 vCPUs (AMD EPYC)."]}